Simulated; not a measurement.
{"formula": "K2Hg3Ge2S8", "space_group": "C2", "property": "Seebeck coefficient against doping and temperature", "of": {"carriers": "electrons"}, "method": {"name": "Boltzmann equation at a constant relaxation time, on r²SCAN's bands with spin–orbit coupling and without rVV10", "program": "The DFT code and BoltzTraP2 26.3.1", "known_error": "In our only tests with gaps over 1 eV in r²SCAN, on three oxides and TiCoSb, whose gaps reach 2.2 eV, it fell short of all 14 measured coefficients, typically by a third. Our checks add no k-points between the lines that a note describes, so a value can occasionally be off by several times what they show, above all where many bands cross near an edge, as in a supercell."}, "notes": ["Each mass is that of one parabolic band with as many electrons and the same conductivity or Seebeck coefficient.", "The values without an axis are for grains of all orientations side by side. In so low a symmetry the axes are the conductivity's principal ones, which are found anew at each doping and temperature.", "While one sign of carrier conducts, the coefficient depends on how the relaxation time changes with energy, and not on its length. The second set of values has scattering in proportion to the density of states, which in doped crystals missed measurements by more, nearly always falling short, and sometimes had the wrong sign.", "The highest power factor is sought among the dopings of 10¹⁷ to 10²¹ per cm³ that give the coefficient the carriers' own sign, and leave the Fermi level within 0.5 eV of the gap.", "Doping only moves the Fermi level in the static crystal's bands, which is crude at 10²¹ per cm³. Phonon drag and polarons are left out, and whether the crystal can be so doped or so heated isn't calculated.", "The remaining notes are on the crystal's structure and ground state.", "The gap in r²SCAN+rVV10 is typically 20 to 30% too narrow, by our tests."], "caution": "Some of these results are doubtful; see the notes after them.", "values": {"net_doping_per_cm3": [1e+18, 1e+19, 1e+20, 1e+21], "seebeck_coefficient_microvolt_per_K": {"300 K": [-387, -198, -62, null], "600 K": [-479, -284, -115, null], "900 K": [-535, -339, -159, -53]}, "seebeck_coefficient_with_scattering_by_density_of_states_microvolt_per_K": {"300 K": [-339, -154, -32, null], "600 K": [-425, -231, -67, null], "900 K": [-475, -279, -99, 43]}, "seebeck_coefficient_by_axis_microvolt_per_K": {"best conducting": {"300 K": [-387, -198, -62, null], "600 K": [-479, -284, -116, null], "900 K": [-536, -339, -159, -52]}, "second": {"300 K": [-387, -198, -63, null], "600 K": [-480, -285, -117, null], "900 K": [-537, -341, -161, -56]}, "third": {"300 K": [-385, -196, -60, null], "600 K": [-476, -281, -112, null], "900 K": [-531, -334, -154, -49]}}, "conductivity_over_relaxation_time_1e18_per_ohm_m_s": {"300 K": [0.067, 0.66, 5.9, null], "600 K": [0.062, 0.61, 5.6, null], "900 K": [0.056, 0.55, 5.0, 25]}, "conductivity_over_relaxation_time_by_axis_1e18_per_ohm_m_s": {"best conducting": {"300 K": [0.1, 0.99, 8.8, null], "600 K": [0.093, 0.92, 8.4, null], "900 K": [0.084, 0.83, 7.6, 37]}, "second": {"300 K": [0.065, 0.64, 5.7, null], "600 K": [0.06, 0.6, 5.4, null], "900 K": [0.055, 0.54, 5.0, 26]}, "third": {"300 K": [0.036, 0.36, 3.1, null], "600 K": [0.033, 0.33, 2.9, null], "900 K": [0.029, 0.29, 2.6, 12]}}, "undoped_seebeck_coefficient_microvolt_per_K": {"900 K": -483}, "undoped_seebeck_coefficient_with_scattering_by_density_of_states_microvolt_per_K": {"900 K": -824}, "undoped_seebeck_coefficient_by_axis_microvolt_per_K": {"best conducting": {"900 K": -612}, "second": {"900 K": -502}, "third": {"900 K": -178}}, "undoped_conductivity_over_relaxation_time_1e18_per_ohm_m_s": {"900 K": 7.8e-05}, "undoped_conductivity_over_relaxation_time_by_axis_1e18_per_ohm_m_s": {"best conducting": {"900 K": 0.00011}, "second": {"900 K": 8e-05}, "third": {"900 K": 5e-05}}, "undoped_carriers_of_each_sign_per_cm3": {"900 K": 1000000000000000.0}, "fermi_level_above_the_conduction_band_bottom_eV": {"300 K": [-0.05, 0.02, 0.16, null], "600 K": [-0.16, -0.03, 0.15, null], "900 K": [-0.29, -0.11, 0.11, 0.47]}, "conductivity_mass_in_electron_masses": {"300 K": [0.42, 0.43, 0.48, null], "600 K": [0.45, 0.46, 0.51, null], "900 K": [0.5, 0.51, 0.56, 1.1]}, "seebeck_mass_in_electron_masses": {"300 K": [0.44, 0.44, 0.46, null], "600 K": [0.45, 0.45, 0.46, null], "900 K": [0.46, 0.46, 0.48, 0.6]}, "highest_power_factor_over_relaxation_time_1e10_W_per_m_K2_s": {"300 K": 2.9, "600 K": 7.6, "900 K": 13}, "doping_at_that_power_factor_per_cm3": {"300 K": 2e+19, "600 K": 7e+19, "900 K": 1e+20}, "seebeck_coefficient_at_that_power_factor_microvolt_per_K": {"300 K": -135, "600 K": -142, "900 K": -148}, "gap_of_these_bands_eV": 1.75}, "structure": {"cell": {"a": 9.722, "b": 8.187, "c": 9.668, "beta": 93.86}, "sites": [["K", "4c", 0.2244, 0, 0.737], ["Hg", "2a", 0, 0.324, 0], ["Hg", "2a", 0, 0.8099, 0], ["Hg", "2b", 0, 0.6384, 0.5], ["Ge", "4c", 0.235, 0.4973, 0.7664], ["S", "4c", 0.0411, 0.3506, 0.7548], ["S", "4c", 0.0761, 0.8428, 0.2424], ["S", "4c", 0.2374, 0.6429, 0.5698], ["S", "4c", 0.2503, 0.1453, 0.0466]], "relaxed_in": "r²SCAN+rVV10", "starting_structure": "a measured one from the Crystallography Open Database"}, "ground_state": {"method": "r²SCAN+rVV10", "program": "dft", "energy_above_hull_meV_per_atom": 0, "magnetic_order": "none"}, "notes_on_the_results": {"notes": ["The bands have a gap of 1.75 eV, against a gap of 1.76 eV without spin–orbit coupling.", "Within 0.3 eV of their bottom, the conduction bands have minima at Γ (one valley).", "The sums count the calculated bands' states within 1.2 eV of the band edges, with BoltzTraP2's limit on the Fermi function's argument (fd._FD_XMAX) set to 60. For the second set, our script finds the mean squared velocity at each energy in bins of 0.005 meV, on up to eight randomly shifted k-meshes.", "BoltzTraP2 interpolated the bands from 1,280 k-points that symmetry leaves distinct, and misses further points near the edges by about 1 meV. The crystal's lattice planes lie up to 9.6 Å apart, so each k-point near a band edge was put on a line of 16 across the zone, at right angles to those planes. As a check, the sums were repeated with lines of half as many, and with a Fourier series that is smoother from one line to the next, each time with other random shifts. That changes the given tables of Seebeck coefficients and conductivities by 1% or less, with a coefficient's size taken as at least 86 μV/K and at most 500.", "The undoped values hang on the gap, and the coefficient above all on the assumption that electrons and holes have the same relaxation time. At 900 K they hold only for a perfect crystal, since a real one's defects can outnumber so few carriers. At 300 and 600 K so few carriers cross the gap that they aren't given.", "A null Seebeck coefficient at one doping is where the Fermi level would lie over 0.5 eV beyond the gap, which wasn't calculated."]}, "run_times": {"this_property": ["r²SCAN single point (15 atoms, 30 k-points): 19 s on 4 vCPUs (AMD EPYC).", "r²SCAN single point (15 atoms, 100 k-points): 13 s on 16 vCPUs (AMD EPYC).", "r²SCAN single point with band energies (15 atoms, 30 k-points, bands at 79 k-points): 19 s on 16 vCPUs (AMD EPYC).", "r²SCAN single point with band energies (15 atoms, 30 k-points, bands at 19 k-points): 41 s on 4 vCPUs (AMD EPYC).", "r²SCAN+SOC single point with band energies, 3 runs (15 atoms, 30 k-points): from 26 s (bands at 33 k-points) to 1.9 min (bands at 165 k-points) on 16 vCPUs (AMD EPYC), summing to 3.3 min.", "r²SCAN+SOC single point with band energies, 5 runs (15 atoms, 30 k-points): from 4.0 min (bands at 207 k-points) to 7.8 min (bands at 206 k-points) on 16 vCPUs (Intel Xeon), summing to 29 min.", "BoltzTraP2, band interpolation and Boltzmann transport, 3 runs (15 atoms, 18 bands): from 20 s (643 irreducible k-points) to 28 s (1,280 irreducible k-points) on 4 vCPUs (AMD EPYC), summing to 74 s.", "BoltzTraP2, band interpolation and search for valleys (15 atoms, 18 bands, 252 irreducible k-points): 2 s on 4 vCPUs (Intel Xeon).", "Together these used 8.8 vCPU-hours."]}}